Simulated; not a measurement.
{"property": "migration barrier of a dopant or an impurity", "host": "YOF", "host_structure": "rhombohedral", "guest": "W", "defect": "interstitial W", "charge": 2, "unpaired_electrons": 0, "choice_of_charge": "A rough first look in r²SCAN tried the charges +6, +5, +4, +3 and +2. This one was taken as the lowest of those over part of the gap. It needn't be the stable one at a given Fermi level.", "definition": "The highest point of the lowest path that was found on which the guest can travel without end in at least one direction, counted from the defect's lowest form (a form is a relaxed local minimum), at a fixed charge and spin. As for diffusion in equilibrium, the path needn't pass through that form, though a guest that starts there has to get out of it first. The guest may take a host atom's site while that atom stays beside it (within 3.3 Å for the lowest form, unless the path has a lower one, and about 4.7 Å on the way, or 0.3 Å more in the larger cell). It leaves out the energy to form the defect, and any trapping at others.", "method": "Plane-wave PAW DFT in our DFT code, on the host's r²SCAN lattice, with the supercell fixed and all atoms free. Forms were relaxed from many starts and joined by climbing-image elastic bands, in r²SCAN at 420 eV, in 96 sites with one mean-value k-point. The search then went on from its low forms and hops in 288 sites with the Γ point. In all it took 135 relaxations and 98 bands in r²SCAN. r²SCAN's barrier is from single points on the deciding structures, at 520 eV with one mean-value k-point. HSE06's adds to each of those the change from r²SCAN to HSE06 in the 96-site cell, where both relaxed the forms and the bands. HSE06 had no search of its own. The barrier has no spin polarisation. Single points at 420 eV, with the searches' k-points, then tested the lowest form and the highest saddle against r²SCAN's triplet and, if that lay under 2.5 eV above, against a start with opposite spins. Warnings about magnetism can come from those. A charged cell has a uniform background, and no correction, which would nearly cancel in a barrier. There is no zero-point, thermal, spin–orbit or added dispersion term.", "known_errors": "Against measured barriers of interstitials, r²SCAN missed 13 in covalent semiconductors, mostly silicon, by 0.11 eV on average (at worst 0.75 too low); 5 of H, Li and He in TiO₂, SnO₂ and In₂O₃ by 0.42 eV on average (at worst 1.15 too low); and 10 loosely measured ones, most in nitrides, by 0.43 eV on average (at worst 1.15 too low). HSE06 did about as well. None was of a halogen or in HfO₂, ZrO₂ or Al₂O₃, and a measured barrier can include trapping or be along a harder direction. The search can miss a lower form or path. A second one, with other random starts and twice the effort, moved 3 of 97 barriers by over 0.1 eV. VASP, on the same structures, came within 0.02 eV of 18 r²SCAN barriers of closed-shell defects in hosts with a gap, on average, and 0.11 at worst.", "doubts": ["Some of these results are doubtful; see the notes after them."], "migration_barrier_eV": {"r2SCAN": 4.32, "HSE06": 4.31}, "r2SCAN_barrier_is_for_travel": "within the (0 0 1) plane", "directions": {"about": "These are r²SCAN's as relaxed, and those by extent count from form A. Directions and planes are in the conventional cell, and stand for their equivalents, which together may span more dimensions than one path does. All but the lowest had a lighter search, and so are upper bounds.", "r2SCAN_barriers_by_extent_of_travel_eV": {"within the (0 0 1) plane": 4.32, "in all three dimensions": 5.68}}, "path": {"about": "Structures and energies here are r²SCAN's as relaxed, before the final single points, and energies count from form A. A letter stands for all of a form's copies by symmetry, and a hop may be taken either way. Up to five of the lowest forms are listed, with those on the path. Other atoms than those named may lie well off their sites.", "forms": {"A": {"r2SCAN_energy_eV": 0.0, "is": "W between the sites. Nearest to the guest are 6 O at 2.22 Å and 2 F at 2.28 Å."}, "B": {"r2SCAN_energy_eV": 1.09, "is": "W between the sites. Nearest to the guest are 2 O at 2.18 Å and 6 F at 2.18 to 2.19 Å."}, "C": {"r2SCAN_energy_eV": 2.64, "is": "W between the sites, with a displaced Y atom 2.7 Å from it. Nearest to the guest are 3 O at 1.86 to 1.98 Å and 1 F at 2.20 Å."}, "D": {"r2SCAN_energy_eV": 4.24, "is": "W between the sites. Nearest to the guest are 2 O at 1.88 Å and 2 O at 2.14 Å."}, "E": {"r2SCAN_energy_eV": 4.72, "is": "W between the sites, with a displaced Y atom 2.7 Å from it. Nearest to the guest are 3 O at 1.86 to 2.05 Å and 1 F at 2.05 Å."}}, "hops": [{"hop": 1, "between": ["C", "A"], "largest_moves": "W by 1.5 Å and Y by 1.4 Å", "r2SCAN_energies_along_it_eV": [2.64, 2.8, 3.51, 1.44, 0.27, 0.0]}, {"hop": 2, "between": ["C", "D"], "largest_moves": "W by 1.3 Å", "r2SCAN_energies_along_it_eV": [2.64, 2.78, 3.17, 3.9, 4.32, 4.24], "is_the_highest": true}], "a_sequence_of_hops_that_repeats": [1, 2, 2, 1], "at_the_highest_saddle": "Nearest to the guest are 3 O at 1.83 to 2.02 Å."}, "r2SCAN_as_relaxed_by_sites_in_the_supercell_eV": {"96": 4.08, "288": 4.32, "96, for the larger cell's form and saddle": 4.08}, "structures": {"about": "The cells are the host's r²SCAN ones. The atoms are those within 4.5 Å of the guest, in Å from it, as r²SCAN relaxed them. The saddle needn't lie beside the lowest form.", "space_group": "R-3m (166)", "conventional_cell_ang": [[3.796, 0.0, 0.0], [-1.898, 3.288, 0.0], [0.0, 0.0, 18.905]], "supercell_ang": [[15.185, 0.0, 0.0], [7.593, 13.151, 0.0], [0.0, 0.0, 18.905]], "lowest_form": ["W 0.00 0.00 0.00", "O 0.00 -2.07 -0.81", "O -1.79 1.04 -0.81", "O 1.79 1.04 -0.81", "O -1.79 -1.04 0.81", "O 0.00 2.07 0.81", "O 1.79 -1.04 0.81", "F 0.00 0.00 2.28", "F 0.00 0.00 -2.28", "Y -2.04 -1.18 -1.54", "Y 0.00 2.35 -1.54", "Y -2.04 1.18 1.54", "Y 2.04 -1.18 -1.54", "Y 0.00 -2.35 1.54", "Y 2.04 1.18 1.54", "F -1.87 -1.08 -3.84", "F 1.87 1.08 3.84", "F 0.00 2.16 -3.84", "F 0.00 -2.16 3.84", "F -1.87 1.08 3.84", "F 1.87 -1.08 -3.84"], "highest_saddle": ["W 0.00 0.00 0.00", "O 1.06 0.48 1.42", "O -0.54 -0.73 -1.65", "O -1.96 0.13 0.44", "Y -0.93 -1.20 2.04", "O 2.42 -0.53 -0.74", "Y 1.35 0.65 -2.19", "F -1.13 1.24 2.58", "O 1.32 2.61 -1.07", "Y -2.65 0.40 -1.72", "O -0.86 -3.01 0.83", "Y 1.29 2.74 1.29", "F -0.68 1.63 -2.79", "F 1.14 -1.95 2.52", "Y 3.06 -0.71 1.39", "Y -0.78 -2.99 -1.55", "F 1.47 -1.72 -2.85", "O -2.61 2.52 -0.98", "O -0.65 3.66 0.73", "Y -2.53 2.57 1.28", "Y -0.69 3.67 -1.56", "F -2.70 -1.82 -2.58", "F 3.18 1.55 2.33", "O 1.11 -3.97 -0.97", "O 3.05 -2.87 0.74", "F -0.73 -0.77 4.13", "F -2.93 -1.87 2.48", "Y 2.97 -2.86 -1.52", "Y 1.16 -4.05 1.31"]}, "notes_on_the_results": {"doubts": ["In r²SCAN the search met a form with two or more host atoms on other elements' sites, 3.1 eV under the path's top. It doesn't follow such forms, and a path through them could be lower."]}, "warnings_in_any_run_including_those_set_aside": {"cutoff_below_recommended": "The cutoff of 420 eV is below the recommended 500 eV.", "changed_orbitals": "An atom's p, d or f electrons moved to other orbitals or atoms between two SCF runs.", "neb_electronic_states": "The barrier may be based on energies from two different electronic states.", "neb_end_point": "The first end point is at least 2.604 eV higher than another geometry on the same side of the energy maximum, so the barrier from this end point is underestimated.", "barrier_in_doubt": "The path is highest at an end point, so it has no barrier, to the accuracy of force_tolerance.", "lost_moment": "An atom or the cell lost its initial magnetic moment."}, "run_times": ["a first look at one charge, with several r²SCAN relaxations side by side, in our DFT code (97 atoms): 586 s on 16 vCPUs (AMD EPYC).", "a stretch of the search, which is many r²SCAN relaxations and elastic bands, in our DFT code, 6 runs (97 to 289 atoms): 783 to 6,587 s each on 16 vCPUs (AMD EPYC).", "r²SCAN single point, in our DFT code, 3 runs (97 atoms): 22 to 40 s each on 16 vCPUs (AMD EPYC).", "r²SCAN single point, at the higher cutoff and on the finer mesh, in our DFT code, 2 runs (289 atoms): 81 to 124 s each on 16 vCPUs (AMD EPYC).", "relaxations in r²SCAN and then in HSE06, in our DFT code (97 atoms): 86 s on 16 vCPUs (AMD EPYC).", "elastic bands in r²SCAN and then in HSE06, with their ends' relaxations, in our DFT code (97 atoms): 816 s on 16 vCPUs (AMD EPYC).", "HSE06 single point, in our DFT code (97 atoms): 86 s on 16 vCPUs (AMD EPYC).", "r²SCAN single points that test a closed shell against spin-polarised states, in our DFT code (289 atoms): 604 s on 16 vCPUs (AMD EPYC).", "r²SCAN and HSE06 single points that test a closed shell against spin-polarised states, in our DFT code, 2 runs (97 atoms): 482 to 549 s each on 16 vCPUs (AMD EPYC)."]}